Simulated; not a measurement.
{"formula": "RhSF", "space_group": "P3m1", "property": "point defect", "of": {"defect": "N on S's site"}, "method": {"name": "HSE06 supercell at one k-point, with the atoms held where r²SCAN+rVV10 left them after a search in PBEsol, and corrected for its size", "program": "VASP 6.6.1, with our DFT code for the band gap and the permittivities, and pydefect 0.10.1 for the correction"}, "notes": ["Charges from +1 to −1 were calculated, in a supercell of 54 atoms whose images lie 9.8 Å apart. There, at one mean-value k-point, away from Γ, VASP relaxed nine defect structures with PBEsol, and then, with r²SCAN+rVV10, the best at each charge that the defect held. A relaxation stops, often at its first step in the second functional, once it is predicted to gain under 4 meV more in the first or 8 meV in the second, and that gain is counted. One that runs out of steps may have up to 50 meV left. The size correction (after Kumagai and Oba) uses a static permittivity of 5.0 to 17.5 by axis.", "Only the nearest neighbours are listed, so longer bonds may be left out.", "The remaining notes are on the crystal's structure and ground state.", "In our tests on compounds of Rh, Ir, Pd, Pt or Au with oxygen or a halogen, the gap in r²SCAN+rVV10 was typically 30 to 50% narrower than HSE06's, which may itself be too wide."], "values": {"host_band_gap_eV": 2.05, "stable_charges": [1, 0, -1], "transition_levels": [{"charges": "+1/0", "above_valence_band_eV": 0.25, "below_conduction_band_eV": 1.8}, {"charges": "0/-1", "above_valence_band_eV": 1.73, "below_conduction_band_eV": 0.32}]}, "structure": {"cell": {"a": 3.276, "c": 4.817}, "sites": [["Rh", "1a", 0, 0, 0], ["S", "1b", "1/3", "2/3", 0.2467], ["F", "1c", "2/3", "1/3", 0.7524]], "relaxed_in": "r²SCAN+rVV10", "starting_structure": "a guess, made by putting other elements into another crystal's structure, and relaxing or resizing it with learned potentials"}, "ground_state": {"method": "r²SCAN+rVV10", "program": "our DFT code", "energy_above_hull_meV_per_atom": 0, "magnetic_order": "none"}, "notes_on_the_results": {"notes": ["VASP then ran HSE06 on three of the defect's structures and on the perfect cell, with the atoms held. Those are the states that were stable in r²SCAN or might become so, and the hybrid hasn't tested any other charge. The valence-band top is the perfect cell's highest level, moved by r²SCAN's step from its k-point to the true top, and the gap of 2.0 eV is HSE06's by our DFT code.", "As the Fermi level rises through the gap, the defect's charge goes from +1 to 0, then −1. (+1/0) lies 0.25 eV above the valence-band top and 1.80 eV below the conduction-band bottom. (0/−1) lies 1.73 eV above the valence-band top and 0.32 eV below the conduction-band bottom.", "Counting from the valence-band top, the study from r²SCAN+rVV10's energies, in the same gap, has (+1/0) at 0.63 eV; (0/−1) at 1.59 eV.", "At a charge of −1, it has 3 Rh at 1.99 Å, where S had 3 Rh at 2.23 Å, and lies 0.3 Å off the site. At a charge of 0, with one unpaired electron and 55% of the atoms' spin on one N, it has 3 Rh at 1.95 Å, where S had 3 Rh at 2.23 Å, and lies 0.5 Å off the site. At a charge of +1, it has 3 Rh at 1.89 Å, where S had 3 Rh at 2.23 Å, and lies 0.6 Å off the site."], "on_the_method": {"known_error": "Only two deep acceptors' levels were checked, which were 0.06 and 0.13 eV deeper than measured."}}, "run_times": {"this_property": ["Our DFT code, r²SCAN single point, 2 runs (3 atoms): 3 s (972 k-points) and 4 s (240 k-points) on 4 vCPUs.", "Our DFT code, r²SCAN single point with band energies, 3 runs (3 atoms, 240 k-points): from 3 s (bands at 17 k-points) to 6 s (bands at 193 k-points) on 4 vCPUs (AMD EPYC), summing to 13 s.", "Our DFT code, HSE06 single point with band energies (3 atoms, 384 k-points, bands at 3 k-points): 14 s on 16 vCPUs (Intel Xeon).", "Our DFT code, r²SCAN single point with band energies (3 atoms, 450 k-points, bands at 4 k-points): 7 s on 4 vCPUs (Intel Xeon).", "Our DFT code, r²SCAN DFPT Γ-point phonons, permittivity and Born charges with their ground state (3 atoms, 384 k-points, further k-points of its own for the field's response): 19 s on 4 vCPUs (Intel Xeon).", "pydefect, finite-size charge corrections, 17 runs: 2 to 3 s each on 4 vCPUs, summing to 35 s.", "Its runs, timed or not, include those on the perfect crystal, and the semilocal search for the defect's structures."]}}